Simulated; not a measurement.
{"formula": "BaAg2Te2", "space_group": "I4/mmm", "property": "relaxed structure and formation energy", "method": {"name": "r²SCAN+rVV10", "program": "dft"}, "notes": ["A learned potential took the relaxation's first steps, and DFT finished it. No distortion of lower symmetry was looked for, except any that an order of spins or orbitals brings, so the crystal may be unstable against one.", "The values with spin–orbit coupling rest on a further run, with no atom moved. All the others leave it out.", "The hull is built from a list of measured and predicted phases of these elements, in the same method. Most of those were relaxed by a learned potential and then loosely by DFT, which in a few left the potential's cell as it was.", "In our tests the cohesive energies of 22 transition metals missed by 0.4 eV per atom on average, and a compound carries its elements' errors in proportion.", "The formation energy is relative to fcc Ag, bcc Ba and trigonal Te.", "r²SCAN+rVV10 puts Cu's and Ag's filled d levels too high, so such a compound's gap is typically 0.6 to 1.1 eV too narrow, and can close.", "With spin–orbit coupling a gap in r²SCAN+rVV10 is usually too narrow, so it needn't be nearer the real one than the gap without."], "values": {"formation_energy_eV_per_atom": -0.888, "energy_above_hull_meV_per_atom": 29, "cohesive_energy_eV_per_atom": 3.6, "band_gap_eV": 1.13, "gap_is_direct": false, "least_direct_gap_eV": 1.15, "density_g_per_cm3": 7.02, "volume_Å3_per_atom": 28.79, "magnetic_order": "none", "formation_energy_with_spin_orbit_eV_per_atom": -0.881, "band_gap_with_spin_orbit_eV": 0.94, "least_direct_gap_with_spin_orbit_eV": 0.94, "dimensions_of_bonding": 3, "is_polar": false, "nearest_neighbours_Å": {"Ag–Te": 2.89, "Ba–Te": 3.62}, "neighbours": {"Ag": "4 Te at 2.89 Å and 4 Ag at 3.10 Å [AgTe₄ tetrahedron, angles 99 to 115°]", "Ba": "8 Te at 3.62 Å [BaTe₈ cube]", "Te": "4 Ag at 2.89 Å and 4 Ba at 3.62 Å"}, "lowest_mixture_of_other_formulas": [{"formula": "Ag2Te", "space_group": "P2_1/c", "share_of_atoms": 0.6, "formation_energy_eV_per_atom": -0.081, "structure_is_from": "the Materials Project"}, {"formula": "BaTe", "space_group": "Fm-3m", "share_of_atoms": 0.4, "formation_energy_eV_per_atom": -2.114, "structure_is_from": "the Materials Project"}], "energy_above_that_mixture_meV_per_atom": 6}, "structure": {"cell": {"a": 4.38, "c": 15.012}, "sites": [["Ag", "4d", 0, 0.5, 0.25], ["Ba", "2a", 0, 0, 0], ["Te", "4e", 0, 0, 0.3756]], "relaxed_in": "r²SCAN+rVV10", "before_relaxation": {"source": "a calculated one from the Alexandria database", "space_group": "I4/mmm", "cell": {"a": 4.463, "c": 15.027}, "sites": [["Ag", "4d", 0, 0.5, 0.25], ["Ba", "2a", 0, 0, 0], ["Te", "4e", 0, 0, 0.3756]]}}, "notes_on_the_results": {"notes": ["Through its 4 Te, Ag shares edges with 4 Ag and 4 Ba, and corners with 4 Ag (Ag–Te–Ag 99°) and 8 Ba. Through its 8 Te, Ba shares faces with 4 Ba, edges with 8 Ag and 4 Ba, and corners with 16 Ag.", "The crystal lies 29 meV per atom above another structure of this formula, one from the Materials Project in space group Pnma. That structure has a formation energy of −0.917 eV per atom and 29.7 Å³ per atom, and is listed with 20 atoms in its primitive cell. On its own mesh of k-points, that structure's gap is 1.1 eV in r²SCAN+rVV10. The Materials Project or the COD lists a sample in that space group.", "No moments survive from a start with parallel spins.", "The band gap is indirect, from a point near k = (0.33, 0, 1) to Γ. The least direct gap lies at Γ. Here k is in the reciprocal axes of the conventional cell."], "on_the_method": {"known_error": "On compounds with a large volume per atom in our tests, it missed measured formation enthalpies by 0.06 eV per atom and volumes by 1.7% on average. Its competing phases and elements may have used any of our builds. Put on one zero, their energies agreed within 0.13 meV per atom in nine of ten, but about one magnetic run in fifty ended in another state."}}, "run_times": {"relaxation_and_ground_state": ["The learned potential PET-MAD, first guess at the structure, which DFT may not use (5 atoms): 15 s on 4 vCPUs (AMD EPYC).", "r²SCAN+rVV10 single point, 3 runs (5 atoms): from 5 s (75 k-points, spin-polarised) to 8 s (288 k-points) on 4 vCPUs (AMD EPYC), summing to 19 s.", "r²SCAN+rVV10 relaxation (5 atoms, 75 k-points, 5 steps): 10 s on 4 vCPUs (AMD EPYC).", "r²SCAN+rVV10 single point with band energies, 3 runs (5 atoms, 64 k-points): from 6 s (bands at 10 k-points) to 10 s (bands at 55 k-points) on 4 vCPUs (AMD EPYC), summing to 25 s.", "r²SCAN+rVV10+SOC single point with band energies (5 atoms, 75 k-points, bands at 10 k-points): 10 s on 4 vCPUs (AMD EPYC).", "r²SCAN+rVV10+SOC single point with band energies (5 atoms, 75 k-points, with a search for the band edges over many further k-points): 12 s on 16 vCPUs (AMD EPYC).", "Together these used 8.5 vCPU-minutes."]}}